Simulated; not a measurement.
{"formula": "Ti6IrPd5", "space_group": "Immm", "property": "magnetic ground state among collinear orders", "method": {"name": "r²SCAN", "program": "dft", "known_error": "On metals with no moment on V to Ni or in an f shell in our tests, it told rightly whether a magnet has a net moment or is an antiferromagnet in 4 of 7, gave moments to 7 of 18 that have no magnetic order, and made weak magnets' moments several times too large. Its competing phases and elements may have used any of our builds. Put on one zero, their energies agreed within 0.13 meV per atom in nine of ten, but about one magnetic run in fifty ended in another state."}, "notes": ["The moments are spins alone, and a site's is that within a sphere whose radius is about 0.4 of its atom's shortest bond.", "A label such as Ti1 counts that element's sites, in the structure's order.", "The values with spin–orbit coupling rest on a further run, with no atom moved and the spins started along c. All the others leave it out.", "r²SCAN can give a metal moments that are too large, or that the real one lacks, and can choose the wrong order."], "caution": "Some of these results are doubtful; see the notes after them.", "structure": {"cell": {"a": 4.051, "b": 7.544, "c": 12.049}, "sites": [["Ti", "4g", 0, 0.2399, 0], ["Ti", "8l", 0, 0.2551, 0.3353], ["Ir", "2b", 0, 0.5, 0.5], ["Pd", "2c", 0.5, 0.5, 0], ["Pd", "4i", 0, 0, 0.1712], ["Pd", "4j", 0.5, 0, 0.3361]], "relaxed_in": "r²SCAN", "starting_structure": "a calculated one from the Alexandria database"}, "values": {"magnetic_order": "antiferromagnetic", "kind_of_order_is_decided_in_this_method": true, "net_moment_μB_per_formula_unit": 0.0, "site_moments_μB": {"Ti1": [0.55, -0.55], "Ti2": [0.58, -0.58]}, "with_spin_orbit": {"sizes_of_spin_moments_μB": {"Ti": 0.56}}, "without_it_on_the_same_k_points": {"sizes_of_spin_moments_μB": {"Ti": 0.56}}, "list_of_orders": [{"order": "the ground state's order (spins opposed in none of the Ti1–Ti2 pairs at 2.83 Å, all of the Ti1–Ti1 pairs at 3.63 Å and all of the Ti2–Ti2 pairs at 3.71 Å)", "energy_meV_per_magnetic_atom": -11.5}, {"order": "parallel spins", "energy_meV_per_magnetic_atom": 0}, {"order": "spins opposed in half of the Ti1–Ti2 pairs at 2.83 Å, none of the Ti1–Ti1 pairs at 3.63 Å and all of the Ti2–Ti2 pairs at 3.71 Å", "energy_meV_per_magnetic_atom": 5.7}, {"order": "spins opposed in all of the Ti1–Ti2 pairs at 2.83 Å, all of the Ti1–Ti1 pairs at 3.63 Å and all of the Ti2–Ti2 pairs at 3.71 Å (0.3 μB on Ti)", "energy_meV_per_magnetic_atom": 30}]}, "ground_state": {"method": "r²SCAN", "program": "dft", "energy_above_hull_meV_per_atom": 26}, "notes_on_the_results": {"notes": ["By their coarse meshes of k-points, the list's energies can be several meV off.", "Spins are parallel out to 2.89 Å, and opposed in all of the Ti1–Ti1 pairs at 3.62 Å and in all of the Ti2–Ti2 pairs at 3.70 Å. The spins form alternating (010) layers, 3.8 Å apart.", "This is the lowest state found from 27 collinear starts. The list's distances and energies, per Ti, are from rougher runs with fewer k-points, on the structure relaxed from parallel spins. With the two compared states relaxed and with the full k-points, this state lies 9.8 meV per Ti below parallel spins. The list leaves out further states, from +6.7 up."]}}